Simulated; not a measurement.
{"formula": "Bi3AlTe6", "space_group": "Cmc2_1", "property": "relaxed structure and formation energy", "method": {"name": "r²SCAN+rVV10", "program": "dft"}, "notes": ["The values with spin–orbit coupling rest on a further run, with no atom moved. All the others leave it out. In our tests on four compounds of Pb, formation energies lay 0.12 eV per atom below measured enthalpies on average without the coupling, and 0.03 below with it.", "The hull is built from a list of measured and predicted phases of these elements, in the same method. Most of those were relaxed by a learned potential and then loosely by DFT, which in a few left the potential's cell as it was.", "Without spin–orbit coupling, which lowers free atoms of Tl, Pb, Bi and Po, the cohesive energy is too high.", "A label such as Bi1 counts that element's sites, in the structure's order.", "The formation energy is relative to rhombohedral Bi, fcc Al and trigonal Te.", "Our list of phases has no other structure of this formula, so none was compared.", "Its band edges weren't searched for again with spin–orbit coupling, so its gap with that may be too wide. Its two gaps alone don't show whether spin–orbit coupling has inverted the bands.", "Without spin–orbit coupling, the gap in r²SCAN+rVV10 of a compound of Pb, Bi or Po can be far wider than the real one, as it is in PbTe and Bi₂Te₃.", "With spin–orbit coupling a gap in r²SCAN+rVV10 is usually too narrow, unless the bands are inverted, so it needn't be nearer the real one than the gap without."], "caution": "Some of these results are doubtful; see the notes after them.", "values": {"formation_energy_eV_per_atom": -0.226, "energy_above_hull_meV_per_atom": 106, "cohesive_energy_eV_per_atom": 2.87, "band_gap_eV": 0.6, "gap_is_direct": false, "least_direct_gap_eV": 0.77, "density_g_per_cm3": 6.88, "volume_Å3_per_atom": 34.25, "magnetic_order": "none", "formation_energy_with_spin_orbit_eV_per_atom": -0.161, "band_gap_with_spin_orbit_eV": 0.29, "least_direct_gap_with_spin_orbit_eV": 0.42, "dimensions_of_bonding": 3, "is_polar": true, "nearest_neighbours_Å": {"Al–Te": 2.59, "Bi–Te": 3.12}, "neighbours": {"Bi1": "7 Te (6 at 3.15 to 3.18 and 1 at 3.72 Å)", "Bi2": "7 Te at 3.12 to 3.52 Å", "Al": "4 Te (1 at 2.59, 1 at 2.63 and 2 at 2.64 Å) [AlTe₄ tetrahedron, angles 100 to 125°]", "Te1": "1 Al at 2.59 Å and 3 Bi (2 at 3.21 and 1 at 3.72 Å)", "Te2": "1 Al at 2.63 Å and 4 Bi (2 at 3.23 and 2 at 3.52 Å)", "Te3": "4 Bi at 3.12 to 3.19 Å", "Te4": "1 Al at 2.64 Å and 3 Bi (1 at 3.13, 1 at 3.18 and 1 at 3.23 Å)"}, "lowest_mixture_of_other_formulas": [{"formula": "Bi2Te3", "space_group": "R-3m", "share_of_atoms": 0.75, "formation_energy_eV_per_atom": -0.268, "structure_is_from": "the Materials Project"}, {"formula": "Al2Te3", "space_group": "P2_1/c", "share_of_atoms": 0.25, "formation_energy_eV_per_atom": -0.526, "structure_is_from": "the Materials Project"}], "energy_above_that_mixture_meV_per_atom": 106}, "structure": {"cell": {"a": 12.323, "b": 15.291, "c": 7.271}, "sites": [["Bi", "4a", 0, 0.088, 0], ["Bi", "8b", 0.1811, 0.3942, 0.1248], ["Al", "4a", 0, 0.3026, 0.674], ["Te", "4a", 0, 0.2766, 0.3225], ["Te", "4a", 0, 0.4574, 0.8322], ["Te", "8b", 0.1676, 0.0386, 0.3112], ["Te", "8b", 0.1655, 0.2299, 0.8469]], "relaxed_in": "r²SCAN+rVV10", "before_relaxation": {"source": "a guess, made by putting other elements into a known structure and scaling its cell", "space_group": "Cmc2_1", "cell": {"a": 12.428, "b": 15.491, "c": 7.365}, "sites": [["Bi", "4a", 0, 0.1029, 0], ["Bi", "8b", 0.1855, 0.3933, 0.0546], ["Al", "4a", 0, 0.3026, 0.6116], ["Te", "4a", 0, 0.2828, 0.2719], ["Te", "4a", 0, 0.4525, 0.7542], ["Te", "8b", 0.1606, 0.0233, 0.2816], ["Te", "8b", 0.1615, 0.2357, 0.7738]]}}, "notes_on_the_results": {"notes": ["DFT reaches this structure both by itself and after a learned potential has taken the relaxation's first steps. No distortion of lower symmetry was looked for, except any that an order of spins or orbitals brings, so the crystal may be unstable against one.", "With a gap as narrow as this crystal's, r²SCAN+rVV10 can put the wrong valley lowest, as it does in Ge.", "The crystal's relaxation moved far from the starting structure.", "Through its 7 Te, Bi1 shares edges with 8 Bi and 1 Al, and corners with 2 Bi and 1 Al. Through its 7 Te, Bi2 shares a face with 1 Bi, edges with 5 Bi and 1 Al, and corners with 5 Bi and 3 Al. Through its 4 Te, Al shares edges with 3 Bi, and corners with 7 Bi.", "No moments survive from a start with parallel spins.", "The band gap is indirect, from the zone-boundary point k = (0, 1, 0) to a point near k = (0, 0, 0.43). The least direct gap lies at the zone-boundary point k = (0, 1, 0). Here k is in the reciprocal axes of the conventional cell."], "on_the_method": {"known_error": "On compounds with a large volume per atom in our tests, it missed measured formation enthalpies by 0.06 eV per atom and volumes by 1.7% on average. Its competing phases and elements may have used any of our builds. Put on one zero, their energies agreed within 0.13 meV per atom in nine of ten, but about one magnetic run in fifty ended in another state."}}, "run_times": {"relaxation_and_ground_state": ["The learned potential PET-MAD, first guess at the structure, which DFT may not use (20 atoms): 19 s on 4 vCPUs (Intel Xeon).", "r²SCAN+rVV10 single point, 3 runs (20 atoms): from 18 s to 19 s (both of those: 3×3×3 k-mesh, spin-polarised) on 16 vCPUs (AMD EPYC), summing to 55 s.", "r²SCAN+rVV10 single point (20 atoms, 16 k-points): 21 s on 4 vCPUs (AMD EPYC).", "r²SCAN+rVV10 relaxation, 2 runs (20 atoms): 23 s (3×3×3 k-mesh, 8 steps) and 38 s (32 k-points, 11 steps) on 16 vCPUs (AMD EPYC).", "r²SCAN+rVV10 single point with band energies, 4 runs (20 atoms, 48 k-points): from 16 s (bands at 6 k-points) to 41 s (bands at 58 k-points) on 16 vCPUs (AMD EPYC), summing to 1.7 min.", "r²SCAN+rVV10+SOC single point with band energies (20 atoms, 16 k-points, bands at 11 k-points): 45 s on 16 vCPUs (AMD EPYC).", "Together these used 72 vCPU-minutes."]}}